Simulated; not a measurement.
{"formula": "Na2MgMn2O6", "space_group": "C2/m", "property": "magnetic ordering temperature, exchange couplings and magnons", "method": {"name": "r²SCAN+U (U = 1.7 eV on Mn) fit to collinear orders' energies, with a classical Monte Carlo", "program": "The DFT code and UppASD 6.0.2", "known_error": "On oxides and fluorides with a U it was mostly too low, and came within a quarter of the measured ordering temperature for 7 of 9 in our first test but only 1 of 11 in a second, where it gave 0.1 to 2 times the measured one, and it was far too high for a ferromagnetic iodide."}, "notes": ["These values belong to the calculated collinear order, which may well not be the real one, and another order would have others.", "The couplings are from the energies of collinear orders, with the relaxed crystal held. 20 runs were made, in cells of up to 22 atoms. The k-meshes have 45 to 100 points.", "The Curie–Weiss temperature is much rougher than an ordering temperature, and can have the wrong sign where couplings compete.", "A coupling's neighbours are the number of such pairs that an atom of its first site has, on average.", "With the same couplings, quantum spins S would have mean-field and Curie–Weiss temperatures (S + 1)/S times as large as these classical ones.", "With a U the couplings and magnons may still be too strong. Classical spins order too low, which can hide that in the temperature.", "The remaining notes are on the crystal's structure and ground state.", "In our tests on oxides, the gap in r²SCAN with a U missed measured ones by 0.5 eV on average, and was about as often too wide as too narrow.", "r²SCAN+U can choose the wrong magnetic order, or give one to a crystal that really has none."], "caution": "Some of these results are doubtful; see the notes after them.", "structure": {"cell": {"a": 5.003, "b": 8.765, "c": 5.662, "beta": 106.68}, "sites": [["Na", "4g", 0, 0.1632, 0], ["Mg", "2c", 0, 0, 0.5], ["Mn", "4h", 0, 0.3347, 0.5], ["O", "4i", 0.2886, 0, 0.3124], ["O", "8j", 0.2353, 0.1794, 0.6878]], "relaxed_in": "r²SCAN+U (U = 1.7 eV on Mn)", "starting_structure": "a guess, made by putting other elements into another crystal's structure, and relaxing or resizing it with learned potentials"}, "values": {"curie_temperature_K": 26, "mean_field_temperature_K": 66, "curie_weiss_temperature_K": 66, "model_keeps_the_order": true, "magnon_bandwidth_meV": 19, "mean_spins_with_what_they_induce_μB": {"Mn": 3.0}, "chief_couplings": [{"pair": "Mn–Mn", "distance_Å": 2.91, "neighbours": 2, "J_meV": 5.69}, {"pair": "Mn–Mn", "distance_Å": 2.91, "neighbours": 1, "J_meV": 3.72}, {"pair": "Mn–Mn", "distance_Å": 5.0, "neighbours": 2, "J_meV": 0.52}, {"pair": "Mn–Mn", "distance_Å": 5.05, "neighbours": 4, "J_meV": 0.51}, {"pair": "Mn–Mn", "distance_Å": 5.66, "neighbours": 2, "J_meV": 0.0}, {"pair": "Mn–Mn", "distance_Å": 5.69, "neighbours": 2, "J_meV": 0.04}, {"pair": "Mn–Mn", "distance_Å": 5.78, "neighbours": 2, "J_meV": -0.62}, {"pair": "Mn–Mn", "distance_Å": 6.36, "neighbours": 2, "J_meV": -0.05}, {"pair": "Mn–Mn", "distance_Å": 6.39, "neighbours": 2, "J_meV": -0.03}, {"pair": "Mn–Mn", "distance_Å": 7.02, "neighbours": 6, "J_meV": 0.01}]}, "ground_state": {"method": "r²SCAN+U", "program": "dft", "energy_above_hull_meV_per_atom": 0, "magnetic_order": "ferromagnetic", "kind_of_order_is_decided_in_this_method": false}, "notes_on_the_results": {"notes": ["They are fitted to E = −Σ J e·e over pairs of unit vectors, so a positive J favours parallel spins. There are 11 couplings, out to 7.0 Å, which take in those of longer bonds. The fit has no separate term for 2 bonds within that reach, the shortest at 5.87 Å, so their couplings are either missing or taken in by others. The fit misses the energies by 0.00 meV per spin, where those energies span 14 meV per spin.", "All of one atom's couplings add up to: Mn +16.9 meV.", "In the model this order is stable against every small turn, so no spiral, canting or other order lies lower.", "In one direction its order has next to no stiffness, since its layers or chains are hardly coupled or since couplings cancel, and a lone layer or chain of such spins never quite orders. So the Monte Carlo's figure is only an estimate: the temperature at which the order spreads across the finite sample that was simulated, or across one of its layers. Whether and where the real crystal orders would depend on its anisotropy and on quantum fluctuations, which are left out.", "The magnons are from linear spin-wave theory without anisotropy, and some spins twist almost freely, at least in one direction, so no stiffness is given for the long waves.", "The remaining notes are on the crystal's structure and ground state.", "The magnetic order is undecided, since the lowest states are too close to rank with confidence.", "The gap depends on the order: in r²SCAN+U and on the same k-points, another state, with opposed spins and no net moment, has a gap that is 0.13 eV wider."]}, "run_times": {"this_property": ["r²SCAN+U single point, 13 runs (spin-polarised): from 18 s (11 atoms, 100 k-points) to 38 s (22 atoms, 48 k-points) on 4 vCPUs (Intel Xeon), summing to 5.7 min.", "r²SCAN+U single point, 7 runs (22 atoms, 48 k-points, spin-polarised): 9 to 19 s each on 16 vCPUs (Intel Xeon), summing to 87 s.", "UppASD, classical Heisenberg Monte Carlo temperature scan with the model's ground state and spin waves (2 spins and 25 couplings per cell, supercells of some thousands of spins): 57 s on 16 vCPUs (AMD EPYC).", "Together these used 61 vCPU-minutes."]}}